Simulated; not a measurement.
{"material": "amorphous SiO₂/largely crystalline HfO₂ with an oxide layer of 50% Be and 50% La, at 3.6×10¹⁴ cations/cm²", "family": "thinner and thicker dipole layers between amorphous silica and largely crystalline hafnia", "design": {"dopant": "La", "codopant": "Be", "share": 50, "cations": 4}, "added_cations_1e14_per_cm2": {"Be": 1.81, "La": 1.81}, "method": "Learned potentials made this structure. NEP89 quenched the two films, and PET-MAD relaxed them, and then, with every mass set to 25 u, melted the middle of the stack at 5000 K, held it at 3200 K for 4.5 ps, cooled it to 1400 K in 9 ps and then to 100 K, and relaxed it. r²SCAN at 500 eV (PAW, Γ point, dipole correction) then relaxed it for up to 12 steps, towards 0.12 eV/Å. Atoms tagged 0 stayed where the potentials put them, and those tagged 2 moved as one body. The undoped stacks' and crystalline oxides' values were calculated beforehand in the DFT code, with the same PAW files. A threshold shift is the vacuum step of a blank, which is the same stack with a layer of HfO₂, less this stack's. The blank's layer has as many cations as this one. What HSE06 adds to the blank is taken from a blank with eight. No cell was tested for whether bonds still join the silica to the hafnia.", "check_against_measurements": "At this dose the method failed its check. With La, Al and Y, mean shifts from the blank were 0.165 V off, where predicting no shift gives 0.166, though the three came out in the measured order. From the stack with no layer, which wasn't the check's zero, they were 0.05 V off. The measured values were interpolated or scaled from other doses, and the other elements and quantities are unchecked at this one. No measured shift was compared for Be. Measured with La alone, in other stacks: −55 mV for each 10¹⁴/cm² (Suarez-Segovia et al., IEEE Electron Device Letters), and −0.35 V from a cap of unknown dose (Sato et al., VLSI Symposium 2008).", "limits": "There is no silicon channel, gate metal or fixed charge, and the layer was put at the interface by hand. The potentials have no explicit long-range electrostatics. PET-MAD's energies favour large dipoles more than r²SCAN's do, so it probably exaggerates differences between layers. The slab's free faces can set its gap. The melt's height is fixed by an assumed volume for each oxide, which the added thickness mostly repeats.", "note": "This is one small glass. Its step scatters from glass to glass by 0.6 to 1.2 V, depending on the layer, so only the mean of many is a prediction. A state's shares are as the DFT code divides it among the atoms, and another division would give other shares.", "zero_of_the_shifts": "The blank only adds HfO₂ to HfO₂, which should shift nothing, yet its vacuum step lies 0.21 ± 0.05 V from that of the stack with no layer, for an unknown cause. So the zero of these shifts is unsure by about that much, and those from the blank were mostly more negative than the measured ones.", "threshold_shift_of_all_cells_V": {"mean": -0.301, "standard_error": 0.077, "cells": 127, "mean_from_the_stack_with_no_layer": -0.089}, "r2SCAN": {"vacuum_step_hafnia_less_silica_eV": -1.978, "slab_gap_eV": 3.434, "highest_filled_state_shares": {"O": 0.95, "Si": 0.03, "Hf": 0.01, "La": 0.0, "Be": 0.01}, "lowest_empty_state_shares": {"O": 0.38, "Si": 0.0, "Hf": 0.61, "La": 0.0, "Be": 0.0}, "threshold_shift_V": 0.581, "largest_force_left_eV_per_angstrom": 0.305, "dopants": {"Be": {"effective_coordination_number": 2.97, "oxygen_bond_angstrom": 1.554, "share_of_its_oxygens_on_Si": 0.83, "share_of_its_oxygens_on_Hf": 0.5}, "La": {"effective_coordination_number": 3.18, "oxygen_bond_angstrom": 2.264, "share_of_its_oxygens_on_Si": 0.67, "share_of_its_oxygens_on_Hf": 0.33}}, "Si_O_Si_bridges": 38, "oxygens_on_one_Si": 19, "O_O_bonds": 0}, "structure_from_the_learned_potentials": {"cell_angstrom": [10.5, 10.5, 28.0], "elements": "O Si Si Si O O O Si O O O Si Si O Si O Si Si Si O Si O O Si O O O Si Si O O O O O Si O O Si O O Si O O O O Si O O Si O O O O Si O Si O O O Si Si O O Si O O O O O O O O O O O O O O O Hf O O O Hf O O O Hf O O Hf O Hf O O O O Hf O O O Hf O O Hf O O Hf Hf Hf O O O Hf O Hf O O O O O Hf Hf Hf Hf O O O Hf Hf O O Hf O O O Hf Hf Hf O Hf O O O La O O O La Be O Be O", "tags": "001111000001101110010001101001100011101001111100110101001111100011011110122121111112121212212111211222211221211221212212121221111222122211212221111111111", "positions_angstrom": [[3.377, 3.662, 6.089], [4.443, 4.417, 7.072], [7.269, 6.737, 9.152], [5.758, 3.915, 16.421], [1.236, 2.167, 12.706], [4.104, 7.653, 16.601], [4.053, 10.207, 8.537], [3.452, 9.07, 7.534], [10.32, 10.194, 5.902], [0.429, 7.787, 7.185], [9.6, 4.135, 7.4], [5.592, 9.361, 11.574], [4.874, 0.303, 9.795], [0.727, 4.237, 5.445], [6.771, 6.099, 14.457], [6.181, 9.834, 10.114], [3.973, 6.362, 15.657], [1.226, 7.245, 8.534], [0.24, 4.218, 8.519], [3.497, 6.61, 14.202], [5.361, 7.169, 7.017], [0.87, 9.965, 8.357], [9.397, 2.346, 5.411], [9.538, 8.535, 10.156], [0.801, 1.347, 10.109], [4.699, 8.564, 6.63], [7.639, 4.042, 10.948], [9.644, 3.925, 5.813], [10.428, 0.563, 9.032], [7.382, 10.06, 15.243], [9.336, 10.099, 9.767], [4.219, 6.012, 6.95], [7.773, 5.666, 8.044], [6.551, 6.678, 6.025], [9.926, 8.683, 13.055], [5.518, 5.345, 15.502], [10.051, 3.751, 9.858], [0.819, 9.331, 6.857], [5.07, 2.498, 16.033], [2.749, 7.837, 8.372], [1.814, 3.294, 6.291], [8.476, 7.754, 9.254], [9.392, 7.93, 14.42], [4.747, 9.895, 14.43], [3.303, 3.727, 14.5], [6.24, 9.323, 14.361], [6.019, 4.172, 6.68], [0.948, 5.666, 8.63], [6.46, 4.987, 11.461], [5.173, 1.871, 9.631], [9.992, 1.498, 7.779], [9.095, 8.328, 11.709], [1.41, 1.772, 5.881], [4.29, 3.215, 10.019], [2.364, 9.515, 6.406], [7.235, 5.285, 6.535], [6.721, 9.719, 12.756], [3.035, 2.703, 10.88], [0.504, 7.87, 9.87], [9.082, 3.384, 11.088], [0.043, 3.014, 13.438], [4.112, 3.984, 8.597], [5.928, 7.349, 8.545], [10.37, 1.303, 6.197], [6.768, 6.321, 10.623], [8.756, 1.82, 11.321], [1.483, 3.366, 7.889], [4.317, 0.033, 11.383], [4.847, 8.034, 11.939], [6.379, 7.666, 14.538], [5.088, 4.196, 11.083], [8.346, 4.826, 5.418], [8.575, 1.263, 18.878], [3.494, 5.267, 20.771], [10.493, 0.016, 20.768], [6.348, 2.029, 13.25], [6.993, 7.794, 20.581], [4.846, 6.539, 18.969], [6.49, 5.389, 13.046], [3.438, 5.109, 18.585], [10.197, 6.48, 16.575], [1.745, 8.826, 18.334], [3.064, 5.369, 16.572], [10.494, 3.793, 22.157], [5.796, 9.086, 18.424], [8.742, 2.499, 22.528], [0.062, 3.836, 17.174], [1.743, 1.13, 21.051], [8.646, 3.835, 18.84], [5.242, 7.752, 22.536], [3.494, 3.792, 22.154], [7.151, 6.4, 17.304], [5.245, 1.129, 21.051], [9.302, 2.159, 14.09], [1.766, 6.235, 18.921], [7.336, 3.598, 16.641], [3.492, 2.541, 20.567], [8.032, 1.12, 12.993], [5.446, 1.423, 18.901], [1.747, 4.94, 22.588], [3.493, 0.014, 20.765], [8.743, 6.385, 21.068], [1.743, 2.499, 22.522], [10.19, 0.905, 16.843], [1.944, 3.665, 15.878], [8.744, 10.196, 22.585], [10.494, 5.269, 20.775], [7.366, 7.938, 18.404], [10.492, 9.049, 22.163], [1.594, 0.011, 17.113], [5.24, 4.019, 17.982], [5.243, 2.498, 22.523], [10.486, 2.544, 20.57], [8.764, 5.112, 17.274], [5.244, 4.938, 22.586], [0.2, 7.549, 18.244], [10.484, 7.796, 20.582], [8.741, 7.753, 22.543], [0.547, 4.008, 14.59], [6.992, 2.542, 20.568], [9.853, 4.018, 12.348], [8.743, 1.132, 21.053], [7.118, 2.552, 18.555], [5.246, 6.381, 21.064], [6.995, 3.791, 22.156], [9.012, 6.535, 18.959], [3.612, 10.381, 17.557], [9.041, 8.814, 17.551], [9.405, 9.881, 15.71], [3.494, 9.048, 22.16], [6.995, 5.268, 20.773], [1.745, 10.194, 22.582], [10.308, 2.333, 18.409], [5.242, 10.194, 22.583], [1.741, 7.753, 22.535], [8.745, 4.94, 22.589], [3.955, 1.856, 17.622], [3.951, 8.483, 18.409], [6.994, 9.047, 22.162], [1.46, 1.195, 18.853], [1.744, 6.382, 21.065], [6.994, 0.014, 20.768], [3.491, 7.792, 20.58], [0.82, 9.29, 15.766], [4.117, 2.081, 13.391], [2.381, 1.65, 16.103], [9.531, 10.179, 13.592], [0.953, 8.466, 12.752], [3.052, 8.594, 13.294], [1.603, 2.068, 11.159], [2.667, 3.364, 18.005], [9.455, 6.658, 15.194], [8.221, 5.691, 15.069]]}, "structure_after_r2SCAN": {"cell_angstrom": [10.5, 10.5, 28.0], "elements": "O Si Si Si O O O Si O O O Si Si O Si O Si Si Si O Si O O Si O O O Si Si O O O O O Si O O Si O O Si O O O O Si O O Si O O O O Si O Si O O O Si Si O O Si O O O O O O O O O O O O O O O Hf O O O Hf O O O Hf O O Hf O Hf O O O O Hf O O O Hf O O Hf O O Hf Hf Hf O O O Hf O Hf O O O O O Hf Hf Hf Hf O O O Hf Hf O O Hf O O O Hf Hf Hf O Hf O O O La O O O La Be O Be O", "tags": "001111000001101110010001101001100011101001111100110101001111100011011110122121111112121212212111211222211221211221212212121221111222122211212221111111111", "positions_angstrom": [[3.377, 3.662, 6.089], [4.443, 4.417, 7.072], [7.28, 6.727, 9.148], [5.671, 3.626, 16.295], [0.945, 2.455, 12.532], [4.064, 7.31, 16.507], [4.053, 10.207, 8.537], [3.452, 9.07, 7.534], [10.32, 10.194, 5.902], [0.429, 7.787, 7.185], [9.6, 4.135, 7.4], [5.779, 9.324, 11.424], [4.927, 0.307, 9.75], [0.727, 4.237, 5.445], [6.797, 5.781, 14.318], [6.327, 9.959, 10.016], [3.971, 6.098, 15.461], [1.226, 7.245, 8.534], [0.24, 4.218, 8.519], [3.529, 6.376, 14.001], [5.361, 7.169, 7.017], [0.87, 9.965, 8.357], [9.397, 2.346, 5.411], [9.575, 8.543, 10.182], [0.792, 1.331, 10.101], [4.699, 8.564, 6.63], [7.465, 3.776, 10.61], [9.644, 3.925, 5.813], [10.428, 0.563, 9.032], [7.144, 9.639, 15.318], [9.341, 10.085, 9.754], [4.219, 6.012, 6.95], [7.773, 5.666, 8.044], [6.551, 6.678, 6.025], [9.987, 8.693, 13.175], [5.474, 5.034, 15.313], [10.08, 3.732, 9.879], [0.819, 9.331, 6.857], [4.866, 2.257, 15.944], [2.749, 7.837, 8.372], [1.814, 3.294, 6.291], [8.491, 7.742, 9.326], [9.445, 7.7, 14.366], [4.616, 9.4, 14.072], [3.111, 3.352, 14.257], [6.167, 8.983, 14.203], [6.019, 4.172, 6.68], [0.948, 5.666, 8.63], [6.46, 4.823, 11.309], [5.15, 1.88, 9.648], [9.992, 1.498, 7.779], [9.266, 8.374, 11.764], [1.41, 1.772, 5.881], [4.227, 3.199, 10.007], [2.364, 9.515, 6.406], [7.235, 5.285, 6.535], [6.797, 9.579, 12.711], [2.978, 2.662, 10.842], [0.551, 7.872, 9.9], [8.968, 3.351, 10.991], [-0.164, 3.3, 13.335], [4.112, 3.984, 8.597], [5.928, 7.349, 8.545], [10.37, 1.303, 6.197], [6.9, 6.191, 10.605], [8.78, 1.786, 11.374], [1.483, 3.366, 7.889], [4.4, -0.109, 11.317], [5.15, 7.891, 11.507], [6.368, 7.336, 14.321], [4.988, 4.234, 11.021], [8.346, 4.826, 5.418], [8.542, 0.952, 18.713], [3.47, 4.955, 20.59], [10.469, -0.296, 20.587], [6.316, 1.814, 13.305], [6.969, 7.482, 20.4], [4.916, 6.281, 18.815], [6.571, 5.064, 12.912], [3.401, 4.92, 18.35], [10.153, 6.154, 16.468], [1.731, 8.65, 18.419], [3.039, 5.064, 16.309], [10.47, 3.481, 21.976], [5.68, 8.834, 18.372], [8.718, 2.187, 22.348], [-0.056, 3.45, 16.88], [1.719, 0.817, 20.87], [8.626, 3.492, 18.649], [5.219, 7.439, 22.356], [3.47, 3.479, 21.973], [7.049, 6.0, 17.084], [5.221, 0.816, 20.87], [9.23, 2.334, 14.081], [1.76, 6.037, 18.714], [7.237, 3.251, 16.478], [3.468, 2.228, 20.387], [8.097, 1.112, 13.062], [5.368, 1.162, 18.727], [1.723, 4.627, 22.407], [3.469, -0.299, 20.584], [8.72, 6.073, 20.887], [1.719, 2.187, 22.341], [10.099, 0.562, 16.728], [1.819, 3.453, 15.666], [8.72, 9.884, 22.404], [10.47, 4.957, 20.595], [7.107, 7.489, 18.293], [10.469, 8.736, 21.983], [1.518, -0.312, 17.033], [5.171, 3.771, 17.857], [5.22, 2.186, 22.342], [10.462, 2.232, 20.389], [8.71, 4.831, 17.117], [5.22, 4.626, 22.406], [0.126, 7.386, 18.027], [10.461, 7.483, 20.401], [8.717, 7.44, 22.362], [0.48, 4.313, 14.428], [6.968, 2.23, 20.388], [9.452, 4.207, 12.286], [8.719, 0.82, 20.873], [7.07, 2.215, 18.372], [5.222, 6.068, 20.884], [6.971, 3.479, 21.975], [8.93, 6.216, 18.779], [3.543, 10.1, 17.337], [8.736, 8.509, 17.621], [9.132, 9.497, 15.864], [3.47, 8.735, 21.979], [6.972, 4.955, 20.592], [1.721, 9.882, 22.401], [10.257, 2.062, 18.22], [5.218, 9.882, 22.402], [1.717, 7.44, 22.354], [8.721, 4.628, 22.408], [3.751, 1.61, 17.586], [3.85, 8.234, 18.294], [6.97, 8.734, 21.982], [1.506, 0.948, 18.666], [1.72, 6.069, 20.884], [6.97, -0.298, 20.587], [3.467, 7.48, 20.399], [0.449, 8.647, 16.291], [4.091, 1.642, 13.419], [2.222, 1.404, 16.017], [9.4, 10.094, 13.828], [1.059, 8.768, 13.032], [3.149, 8.051, 12.584], [1.498, 2.191, 11.108], [2.521, 3.211, 17.876], [9.562, 6.306, 15.01], [8.249, 5.407, 14.916]]}, "run_times": ["melt and quench of 2 cells with the learned potential PET-MAD, 64 runs (153 atoms): 1,815 to 4,744 s each on 4 vCPUs (AMD EPYC, Intel Xeon).", "r²SCAN relaxation, 127 runs (153 atoms): 96 to 649 s each on 16 vCPUs (AMD EPYC, Intel Xeon).", "HSE06 single point, 4 runs (153 atoms): 370 to 755 s each on 16 vCPUs (AMD EPYC, Intel Xeon)."]}